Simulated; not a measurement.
{"formula": "Sr2Pt7In12", "space_group": "P-6", "property": "Bader charges", "method": {"name": "r²SCAN, with Bader's analysis of the density", "program": "our DFT code", "known_error": "In our tests on over 100 crystals, our DFT code's and VASP's mean charges of an element differed by 0.01 e in the median, and by about 0.3 e at most, in perchlorates, where our DFT code's match a calculation with all the electrons."}, "notes": ["Sites are numbered by element in the order of the structure's list, and are given only where an element's atoms differ by 0.05 e or more.", "A Bader charge is not an oxidation state: in a salt it's usually smaller, and in an alloy it also counts how the atoms share the space.", "Our own script averages the atoms' charges, and gives any maximum of the density on a bond between two like atoms of a non-metal or metalloid to those atoms.", "Electrons between the atoms, as in an electride, count as an atom's unless the density has a maximum there.", "The values leave out spin–orbit coupling."], "values": {"mean_charges_e": {"Sr": 1.44, "Pt": -1.36, "In": 0.55}, "charges_of_unlike_sites_e": {"Pt1": -1.22, "Pt2": -1.33, "Pt3": -1.43, "In1": 0.48, "In2": 0.59, "In3": 0.47, "In4": 0.67}, "mean_basin_volumes_Å3": {"Sr": 19.6, "Pt": 26.4, "In": 19.3}}, "structure": {"cell": {"a": 11.017, "c": 4.333}, "sites": [["Sr", "1a", 0, 0, 0], ["Sr", "1d", "1/3", "2/3", 0.5], ["Pt", "1e", "2/3", "1/3", 0], ["Pt", "3j", 0.0501, 0.4506, 0], ["Pt", "3k", 0.252, 0.2287, 0.5], ["In", "3j", 0.1262, 0.7275, 0], ["In", "3j", 0.3807, 0.1874, 0], ["In", "3k", 0.0356, 0.2783, 0.5], ["In", "3k", 0.5396, 0.4247, 0.5]], "relaxed_in": "r²SCAN", "starting_structure": "a calculated one from the Alexandria database"}, "ground_state": {"method": "r²SCAN", "program": "our DFT code", "energy_above_hull_meV_per_atom": 31, "magnetic_order": "none"}, "run_times": {"this_property": ["Our DFT code, r²SCAN single point with Bader charges (21 atoms, 300 k-points): 54 s on 16 vCPUs (Intel Xeon)."]}}